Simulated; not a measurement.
{"step": "Ir(cyclo[C(CH2)CHCHCHCH])(cod)* → Ir(cod)* + cyclo[C(CH2)CHCHCHCH]*", "abbreviations": {"cod": "1,5-cyclooctadiene, C8H12"}, "face": "Ir(211)", "about": "Part of a network of reactions for the thermal atomic layer deposition of Ir on itself. The slab was cut from the crystal at rev-vdW-DF2's lattice (a = 3.859 Å), and is 8.5 Å thick, with its lowest 50% of atoms held. It has (111) terraces three atoms wide, between (100) steps. In rev-vdW-DF2's tests of this slab with Cl, CO and an adatom, a finer k-mesh than the energies' moved an energy of adsorption by up to 0.008 eV (0.4%), a wider cell (where the site was the same) by 0.009 eV (0.5%), and more held layers by 0.02 eV (1.2%), where the percentages are of those energies' mean size.", "method": "Plane-wave PAW DFT in our DFT code. rev-vdW-DF2 made the structures and vibrations, from starts that learned potentials proposed, and r²SCAN+rVV10, optB88-vdW and RPBE are single points on those structures. optB88-vdW is close kin to rev-vdW-DF2, so their agreement shows little, and RPBE has no dispersion, so it binds large fragments too weakly. A star marks what is adsorbed. Each fragment is alone in its cell on a clean face, where a film that grows is crowded and rough. Energies are electronic, with no zero-point energy unless they say so. The slab is Ir120, with its lowest 60 atoms held, in a cell of 1.82 nm² by 27.5 Å, with a dipole correction. Its k-mesh is 2×2 shifted for structures and 2×2 shifted for energies, which are extrapolated from a Gaussian smearing of 0.2 eV. Each energy had a search for lower electronic states. rev-vdW-DF2's also tested for a magnet, and the other methods have spin only where it found one. Wavenumbers are with the slab held still, so by the reduced mass the stretch of a bond to one of its atoms is too low, by up to about half where that atom is much the lighter. Reactants and products are each at their lowest found, and apart, from runs that aren't among those timed here. Atoms count as bonded within 1.22 times the sum of their covalent radii plus 0.1 Å, and hollows of different stacking aren't told apart.", "search": "The learned potential PET-MAD began 32 scans, and refined the lowest, which it also tried at 24 other places. Another learned potential climbed from 32 copies of the lowest tops. DFT tried 2 of the lowest paths, and a lower one may exist. Moves between sites and conformers are taken to be faster than the step. One calculator jumped between all these structures, which is the likely cause of any warning on its trajectory's energy.", "known_errors": ["Against 15 barriers of small molecules on Ru, Rh, Ir and NiAl, derived from measurements (three are those of functionals that match molecular beams, one of them RPBE), the mean absolute error was 0.41 eV (46% of the mean size) in rev-vdW-DF2, 0.50 (55%) in r²SCAN+rVV10, 0.35 (39%) in optB88-vdW and 0.16 (18%) in RPBE. On average rev-vdW-DF2 put the 7 from the gas 0.56 eV (77%) too low, the 5 splittings on the surface 0.29 eV (31%) too low and the 3 recombinations 0.28 eV (22%) too high. In rev-vdW-DF2, 29 differences between them of over 0.2 eV (0.87 on average) were 58% off, and 86% had the right sign. So rev-vdW-DF2 missed our pass mark (0.2 eV and 25%, with differences under 50% off and 85% right in sign). RPBE met it. Trends between faces are barely tested. No measured case had a halogen, a precursor or a large ligand, or was on Mo or a silicide.", "In all 26 whole reactions that were checked against tabulated enthalpies (of metal halides, carbonyls and RuO₄), all four methods put the way from the gaseous precursor to the film too far uphill, by a mean 1.6 to 1.9 eV a molecule (47% to 57% of the mean size). Their spread doesn't show this error, and how it's shared among the steps is unknown.", "A random 162 steps were searched again on PET-MAD alone, about three times as hard and from another seed. In rev-vdW-DF2 its top was over 0.1 eV lower (about 14% of a typical barrier) in 24, and that much higher in 11. Only 10 of the lower ones were converged saddles that lead to the products, and those were at most 0.5 eV lower.", "As a test of the program alone, VASP made r²SCAN+rVV10 single points on the same structures for 1099 steps of smaller fragments without spin. Its barriers differed from our DFT code's by a mean 0.004 eV (0.6% of their mean size), and by at most 0.03."], "outcome": "The top is a saddle that was converged on DFT's forces, with a negative curvature along its mode. DFT relaxations from its two sides gave the structures before and after it. Those could stop at 0.05 eV/Å, so either may be a shelf and no true minimum.", "top_above_the_reactants_eV": {"rev-vdW-DF2": 0.37, "r²SCAN+rVV10": 0.42, "optB88-vdW": 0.36, "RPBE": 0.25, "range": "0.17 eV, 49% of their mean size (0.06 eV without RPBE)"}, "reaction_energy_eV": {"rev-vdW-DF2": -1.09, "r²SCAN+rVV10": -1.13, "optB88-vdW": -1.15, "RPBE": -1.62, "range": "0.53 eV, 42% of their mean size (0.06 eV without RPBE)", "signs": "agree"}, "rates": {"about": "By transition-state theory, at kT/h over the highest in free energy of the top and the two sides, with no tunnelling, diffusion or count of equivalent paths. Where two fragments meet, a constant is per site, and is to be multiplied by both coverages. The adsorbate's atoms vibrate harmonically on a rigid slab, with imaginary modes and those under 50 cm⁻¹ raised to that, which understates the entropy of what is loosely bound.", "°C": [200, 300, 400], "forward": {"rev-vdW-DF2_zero_point_change_to_the_top_eV": -0.06, "rev-vdW-DF2_prefactor_over_the_top_at_300_°C_per_s": "9.3e+12", "log10_rate_constant_per_s": {"rev-vdW-DF2": [9.6, 10.2, 10.7], "r²SCAN+rVV10": [9.0, 9.8, 10.3], "optB88-vdW": [9.7, 10.3, 10.8], "RPBE": [10.9, 11.3, 11.6], "range": [1.9, 1.5, 1.3], "range_without_RPBE": [0.7, 0.5, 0.5]}}, "backward": {"rev-vdW-DF2_zero_point_change_to_the_top_eV": -0.1, "rev-vdW-DF2_prefactor_over_the_top_at_300_°C_per_s": "4.8e+11", "log10_rate_constant_per_s": {"rev-vdW-DF2": [-2.8, -0.3, 1.5], "r²SCAN+rVV10": [-3.7, -1.0, 0.9], "optB88-vdW": [-3.3, -0.7, 1.2], "RPBE": [-7.2, -3.9, -1.6], "range": [4.4, 3.6, 3.1], "range_without_RPBE": [0.9, 0.7, 0.6]}}}, "in_rev-vdW-DF2": {"apart": {"Ir(cyclo[C(CH2)CHCHCHCH])(cod)*": "Ir to 5 Ir; C to 1 Ir (×6)", "Ir(cod)*": "Ir to 5 Ir", "cyclo[C(CH2)CHCHCHCH]*": "C to 1 Ir (×5)"}, "along_the_path": {"before": {"eV_against_the_top_on_the_structures_mesh": -0.27, "parting_Ir1–C2_Å": 2.24, "bonded": "Ir to 5 Ir; C to 1 Ir (×6); H to 1 Ir"}, "top": {"eV_against_the_top_on_the_structures_mesh": 0.0, "parting_Ir1–C2_Å": 2.67, "bonded": "Ir to 5 Ir; C to 1 Ir (×6); H to 1 Ir"}, "after": {"eV_against_the_top_on_the_structures_mesh": -1.14, "parting_Ir1–C2_Å": 3.47, "bonded": "Ir to 5 Ir; C to 1 Ir (×7); H to 1 Ir"}}, "at_the_top": {"bonds_to_the_slab_Å": {"Ir1–Ir(s)": [2.64, 2.69, 2.72, 2.78, 2.8], "C5–Ir(s)": [2.35], "C6–Ir(s)": [2.18], "C8–Ir(s)": [2.16], "C10–Ir(s)": [2.26], "C12–Ir(s)": [2.12], "H25–Ir(s)": [1.95], "C26–Ir(s)": [2.11]}, "own_bonds_Å": {"C2–C5": 1.44, "C5–C6": 1.5, "C6–C8": 1.45, "C8–C10": 1.47, "C5–C12": 1.5, "C10–C12": 1.44, "Ir1–C14": 2.25, "Ir1–C16": 2.2, "C14–C16": 1.41, "C16–C18": 1.53, "C18–C21": 1.54, "Ir1–C24": 2.17, "C21–C24": 1.53, "C24–H25": 1.17, "C24–C26": 1.51, "C26–C28": 1.52, "C14–C31": 1.5, "C28–C31": 1.53}, "bader_charge_e": -0.13, "bader_charges_e": {"Ir1": 0.24, "C2": -0.1, "C5": -0.07, "C6": -0.09, "C8": -0.09, "C10": -0.08, "C12": -0.1, "C14": -0.08, "C16": -0.09, "C18": 0.04, "C21": 0.05, "C24": -0.13, "C26": -0.09, "C28": 0.05, "C31": 0.03}, "work_function_eV": {"clean": 5.53, "with_it": 4.37}, "d_band_centre_of_the_bonded_atoms_when_clean_eV": -2.08, "largest_move_of_a_slab_atom_Å": 0.13, "wavenumbers_cm-1": "331i 61 80 108 109 126 136 154 162 208 223 234 246 259 277 303 339 342 367 371 403 418 429 474 543 590 590 613 637 660 680 745 753 764 779 791 792 799 820 824 846 852 858 876 923 943 946 949 963 978 989 1007 1025 1036 1048 1077 1094 1149 1161 1175 1182 1190 1199 1212 1220 1255 1261 1291 1293 1301 1313 1330 1340 1343 1351 1367 1396 1425 1436 1447 1456 2180 2661 2893 2908 2917 2919 2923 2941 2955 2965 2984 3038 3075 3087 3098 3108 3119 3164", "structure_Å": "Ir1 0.00 0.00 0.93; C2 1.55 -1.92 1.94; H3 1.02 -2.86 1.77; H4 1.23 -1.35 2.81; C5 2.97 -1.89 1.69; C6 3.92 -3.04 1.84; H7 3.56 -4.03 2.14; C8 5.25 -2.53 2.13; H9 6.02 -3.08 2.66; C10 5.17 -1.06 2.13; H11 5.94 -0.43 2.57; C12 3.80 -0.68 1.96; H13 3.38 0.23 2.39; C14 0.04 1.91 2.13; H15 0.72 2.56 1.57; C16 0.66 0.86 2.85; H17 1.75 0.87 2.83; C18 0.03 0.19 4.07; H19 -0.39 0.97 4.72; H20 0.82 -0.30 4.66; C21 -1.05 -0.84 3.67; H22 -1.87 -0.86 4.41; H23 -0.61 -1.85 3.66; C24 -1.61 -0.55 2.28; H25 -2.15 -1.55 1.97; C26 -2.66 0.53 2.14; H27 -3.67 0.14 2.30; C28 -2.43 1.77 2.99; H29 -3.33 2.41 2.93; H30 -2.34 1.47 4.05; C31 -1.22 2.61 2.56; H32 -1.53 3.28 1.71; H33 -0.94 3.32 3.37; Ir(s) -0.21 1.44 -1.37; Ir(s) 0.36 -1.25 -1.36; Ir(s) 2.22 0.58 -0.67; Ir(s) -1.83 -1.76 0.06; Ir(s) -2.47 0.94 0.07; Ir(s) 2.76 -2.12 -0.64; Ir(s) 5.16 -3.10 0.05; Ir(s) 4.66 -0.33 0.06"}}, "notes": ["Whatever has over nine atoms other than H is in a wider cell than the rest. Each energy is taken against its own cell's clean slab."], "doubts": ["Some of these results are doubtful; see the notes after them."], "notes_on_the_results": {"doubts": ["Ir(cyclo[C(CH2)CHCHCHCH])(cod)* has a ring that lies on the slab, and holds its Ir by only one carbon, so it's well on the way to splitting."]}, "run_times": ["a search for a fragment's poses with the learned potential PET-MAD (153 atoms): 2,778 s on 16 vCPUs (Intel Xeon).", "a search for a step's saddles with the learned potential PET-MAD (153 atoms): 1,626 s on 16 vCPUs (AMD EPYC).", "rev-vdW-DF2 search for a saddle and its ends in our DFT code, with the learned potential PET-MAD choosing the steps (153 atoms): 2,011 s on 16 vCPUs (AMD EPYC).", "rev-vdW-DF2 relaxation of a slab in our DFT code (120 atoms): 117 s on 16 vCPUs (AMD EPYC).", "rev-vdW-DF2 single point on a slab in our DFT code, with a search for lower electronic states, 3 runs (120 to 153 atoms): 104 to 806 s each on 16 vCPUs (AMD EPYC, Intel Xeon).", "r²SCAN+rVV10 single point on a slab in our DFT code, with a search for lower electronic states, 2 runs (120 to 153 atoms): 301 to 311 s each on 16 vCPUs (AMD EPYC).", "optB88-vdW single point on a slab in our DFT code, with a search for lower electronic states, 2 runs (120 to 153 atoms): 120 to 147 s each on 16 vCPUs (AMD EPYC).", "RPBE single point on a slab in our DFT code, with a search for lower electronic states, 2 runs (120 to 153 atoms): 76 to 173 s each on 16 vCPUs (AMD EPYC, Intel Xeon).", "searches for saddles and their ends with a learned potential, and not DFT (153 atoms): 36 s on one shared H100.", "rev-vdW-DF2 force constants of an adsorbate by finite differences in our DFT code, 6 runs (153 atoms): 1,880 to 5,523 s each on 16 vCPUs (AMD EPYC, Intel Xeon)."]}